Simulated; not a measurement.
{"formula": "Zn3BeTe4", "space_group": "P-43m", "property": "doping limits", "method": {"name": "r²SCAN+rVV10 supercells of the charged native defects, at one k-point, corrected for their size, and set against HSE06's band edges", "program": "VASP 6.6.1, with our DFT code for the band edges and the permittivity, and pydefect 0.10.1 for the correction", "known_error": "Where two crystals' limits differed by 0.75 eV or more, the one with the lower value had reached the higher measured carrier density in 26 of 26 p-type pairs, mostly against three oxides, and 36 of 47 n-type ones, and in wide gaps the limits can be too hopeful by 0.7 eV or more."}, "notes": ["The limits are from vacancies of Zn, Be and Te; interstitial Zn, Be and Te; the antisites Te on Zn, Te on Be, Zn on Te and Be on Te. Net charges are in brackets, with any spin. With its electrons paired, each is taken at its usual charges, or, if it has none, at growing charges of both signs, up to one that is too great for it, and beyond 4 only as far as its ions' full charges lead. Unpaired electrons are tried where one of those states has a level for them. A listed state needn't be the defect's stable one anywhere in the gap, and at a high charge may include carriers that the host traps beside it. The supercell has 48 atoms, and its images lie 10.3 Å apart. There, at one mean-value k-point, away from Γ, VASP relaxed 53 defect structures with PBEsol, and then, with r²SCAN+rVV10, each defect's best at each charge that it held. A relaxation stops, often at its first step in the second functional, once it is predicted to gain under 4 meV more in the first or 8 meV in the second, and that gain is counted. One that runs out of steps may have up to 50 meV left. The size correction (after Kumagai and Oba) uses a static permittivity of 9.8.", "A limit is the Fermi level at which the first of these native defects costs nothing, and says nothing of whether a dopant dissolves or is shallow.", "The remaining notes are on the crystal's structure and ground state.", "The gap in r²SCAN+rVV10 is typically 20 to 30% too narrow, by our tests.", "With spin–orbit coupling a gap in r²SCAN+rVV10 is usually too narrow, so it needn't be nearer the real one than the gap without."], "caution": "Some of these results are doubtful; see the notes after them.", "structure": {"cell": {"a": 5.972}, "sites": [["Zn", "3c", 0, 0.5, 0.5], ["Be", "1a", 0, 0, 0], ["Te", "4e", 0.2393, 0.2393, 0.2393]], "relaxed_in": "r²SCAN+rVV10", "starting_structure": "a calculated one, made by putting other elements into a structure from the Materials Project or the Crystallography Open Database and relaxing it with the learned potential PET-OMat"}, "values": {"host_band_gap_eV": 2.78, "p_type_limit_above_valence_band_eV": -0.69, "n_type_limit_below_conduction_band_eV": 1.06, "growth_for_these_limits": "the best for each doping"}, "ground_state": {"method": "r²SCAN+rVV10", "program": "our DFT code", "energy_above_hull_meV_per_atom": 12, "magnetic_order": "none"}, "notes_on_the_results": {"notes": ["Aligned by the mean electrostatic potential, HSE06's valence-band top lies 0.26 eV below r²SCAN+rVV10's, and its conduction-band bottom 0.24 eV above r²SCAN+rVV10's, whose gap is 2.28 eV with the supercell's settings. These values leave out spin–orbit coupling, which narrows the ground state's gap by 0.28 eV. The chemical potentials are bounded by the crystal's competing phases, calculated in our DFT code with r²SCAN+rVV10 at 0 K. Any lower form of its own formula is ignored. These energies put the crystal 12 meV per atom above its competing phases of other formulas, which is within the functional's error, so it is taken as level with them, which narrows the chemical potentials' range or fixes them.", "p-type limit: −0.69 eV, counted from the valence-band top into the gap, and so inside the band. Only with the Fermi level there would interstitial Zn (2+), Te on Zn (2+) and Te on Be (2+) cost nothing. This is with chemical potentials, counted from the elements at 0 K, of −1.02 eV for Zn, −0.88 eV for Be and −0.04 eV for Te, in equilibrium with solid BeTe from the Materials Project and solid ZnTe from the Materials Project.", "In that growth, with the Fermi level at the valence-band top, the formation energies, in the order in which the donors would pin it, are 1.37 eV for interstitial Zn (2+), 1.37 eV for Te on Zn (2+), 1.38 eV for Te on Be (2+), 1.41 eV for interstitial Be (2+), 2.17 eV for Te on Be (3+, spin 1/2), 2.32 eV for Te on Zn (3+, spin 1/2), 1.92 eV for the Te vacancy (2+), 1.52 eV for Te on Be (+, spin 1/2), 1.61 eV for Te on Zn (+, spin 1/2), 3.49 eV for Zn on Te (2+), 4.48 eV for Be on Te (2+), 2.67 eV for interstitial Zn (+, spin 1/2), 2.98 eV for interstitial Be (+, spin 1/2), 3.19 eV for the Te vacancy (+, spin 1/2), 4.08 eV for Zn on Te (+, spin 1/2) and 5.44 eV for Be on Te (+, spin 1/2). Where a defect costs more at a greater charge, by these energies it never takes that charge with the Fermi level in the gap. Interstitial Zn (2+) has 4 Te at 2.65 Å, 4 Zn at 3.05 to 3.08 Å and 2 Be at 3.06 Å.", "n-type limit: 1.06 eV, counted from the conduction-band bottom into the gap. With the Fermi level there, the Be vacancy (2−) costs nothing. This is with chemical potentials, counted from the elements at 0 K, of −0.15 eV for Zn, 0.00 eV for Be and −0.92 eV for Te, in equilibrium with elemental Be, solid BeTe from the Materials Project and solid ZnTe from the Materials Project.", "In that growth, with the Fermi level at the conduction-band bottom, the formation energies, in the order in which the acceptors would pin it, are −2.12 eV for the Be vacancy (2−), −1.97 eV for the Zn vacancy (2−), 0.10 eV for the Te vacancy (3−, spin 1/2), 0.24 eV for the Te vacancy (2−), 0.83 eV for Zn on Te (3−, spin 1/2), 1.31 eV for Zn on Te (4−), 1.35 eV for Be on Te (4−), 0.72 eV for Zn on Te (2−), 1.08 eV for Be on Te (3−, spin 1/2), 0.40 eV for the Be vacancy (−, spin 1/2), 0.42 eV for the Zn vacancy (−, spin 1/2), 1.28 eV for Be on Te (2−), 2.58 eV for interstitial Te (3−, spin 1/2), 2.30 eV for interstitial Te (2−), 1.64 eV for Zn on Te (−, spin 1/2), 1.71 eV for the Te vacancy (−, spin 1/2), 2.40 eV for Be on Te (−, spin 1/2) and 3.21 eV for interstitial Te (−, spin 1/2). Where a defect costs more at a greater charge, by these energies it never takes that charge with the Fermi level in the gap. Around the Be vacancy (2−), its 4 nearest Te (at first 2.48 Å away) move about 0.05 Å inwards.", "HSE06 often falls short in a gap this wide. DD-RSH-CAM, a hybrid whose exact exchange follows the crystal's screening in r²SCAN, puts the band edges 3.2 eV apart, by our DFT code and without spin–orbit coupling. With its edges in place of HSE06's, the same defects would give an n-type limit of 1.32 eV. In our tests on four oxides and nitrides, published n-type limits lay within about 0.2 eV of DD-RSH-CAM's, and three p-type ones between the two hybrids'.", "Te on Zn (4+), Te on Be (4+), Zn on Te (4+), Zn on Te (3+), Be on Te (4+) and Be on Te (3+) are left out, since each doesn't hold that charge here, and takes electrons from the valence band or from distant atoms. Whether a defect holds a charge was tested only in PBEsol or r²SCAN, so a state that is left out might be held with the Fermi level between r²SCAN's band edge and HSE06's. The p-type limit lies beyond r²SCAN's own band edge, so such a state could pin the Fermi level sooner. A hole or an electron in a wide orbital that is made of a band's own states is taken to move with that band's edge from r²SCAN to HSE06. The formation energies above include that change, which is 0.26 eV for Te on Zn (3+, spin 1/2), 0.26 eV for the Zn vacancy (−, spin 1/2) and 0.26 eV for the Be vacancy (−, spin 1/2)."]}, "run_times": {"this_property": ["Our DFT code, r²SCAN single point, 2 runs (8 atoms): 6 s (54 k-points) and 8 s (256 k-points) on 4 vCPUs (AMD EPYC).", "Our DFT code, r²SCAN single point with band energies, 2 runs (8 atoms, 54 k-points): 5 s (bands at 4 k-points) and 8 s (bands at 19 k-points) on 4 vCPUs (AMD EPYC).", "Our DFT code, HSE06 single point (8 atoms, 54 k-points): 18 s on 16 vCPUs (AMD EPYC).", "Our DFT code, r²SCAN single point with band energies (8 atoms, 5×5×5 k-mesh, bands at 4 k-points): 9 s on 4 vCPUs (AMD EPYC).", "Our DFT code, r²SCAN DFPT Γ-point phonons, permittivity and Born charges with their ground state (8 atoms, 5×5×5 k-mesh, further k-points of its own for the field's response): 93 s on 4 vCPUs (Intel Xeon Platinum 8124M).", "pydefect, finite-size charge corrections, 87 runs: 1 to 4 s each on 4 vCPUs (AMD EPYC), summing to 4.2 min.", "Our DFT code, r²SCAN DFPT permittivity and Born charges with their ground state (8 atoms, 5×5×5 k-mesh, further k-points of its own for the field's response): 41 s on 4 vCPUs (Intel Xeon 6975P-C).", "Our DFT code, RPA@r²SCAN dielectric matrix at one q-point with its ground state (8 atoms, 4 k-points, 889 empty bands, 150 eV screening cutoff): 7 s on 16 vCPUs (AMD EPYC).", "Our DFT code, DD-RSH-CAM single point (8 atoms, 54 k-points): 14 s on 16 vCPUs (AMD EPYC).", "Its runs, timed or not, include those on the perfect crystal, and any on an element, but not those behind its hull of competing phases."]}}